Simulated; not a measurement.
{"title": "A matched pair for the selective deposition of Ru: Ru(EtCp)₂, with BuSH as the inhibitor, on Ru(0001) and on ZrO₂", "precursor": "Ru(EtCp)₂ [bis(ethylcyclopentadienyl)ruthenium]", "inhibitor": "BuSH [butanethiol]", "co-reactant": "H₂ [hydrogen]", "series": ["Selective deposition: Ru(EtCp)₂ [bis(ethylcyclopentadienyl)ruthenium], after each inhibitor, on two surfaces. The first is bare Ru(0001), and the second is hydroxylated monoclinic ZrO₂(-111), with 4.5 bridging OH per nm²", "Selective deposition: Ru(EtCp)₂ [bis(ethylcyclopentadienyl)ruthenium], after BuSH [butanethiol], on two surfaces. The first is bare Ru(0001), and the second is each member in turn"], "method": "Plane-wave PAW DFT, on periodic slabs. Learned potentials quenched any glass and proposed the poses and paths, and r²SCAN+rVV10 refined the lowest, so it gives the structures, bond lengths and charges. The other functionals' energies are single points on those structures, with hybrids only where the slab has a gap. A lower pose or path may exist, and only a few sorts of first reaction were searched. On a layer those were up to three sorts at what is left of the surface, and one attack on the inhibitor.", "known_errors": "Such calculations failed our test of whether they predict a measured selectivity. A kinetic rule, which we fixed beforehand, turned their energies into a call of growth on one surface, on the other, or with no selectivity. It was right for 22 of 50 published cases (44%), where always saying “no selectivity” is right for 25. Of the 25 selective cases it got 6 and had 3 backwards, and it called 9 of the other 25 selective. Where all the functionals agreed it was right for 19 of 38. On 24 further cases it got 11, as does that same guess. This tests the slabs, the energies and that rule together, and says nothing of any one energy's accuracy. The simpler comparisons of rates that are given here weren't tested themselves, and neither they nor the methods' agreement should be read as a forecast of whether or where a film grows. Each surface is one small, ideal patch, which is taken to stay as it is. A rate is that of the most reactive site that was found, however scarce, so a face with few such sites can seem as reactive as one with many. Steps, grain boundaries, dirt, later reactions, the precursor's decomposition in the gas and the growth of nuclei are left out, so a ratio of first steps' rates isn't a film's selectivity. This method's transition states missed our check against measurements: r²SCAN+rVV10 put 18 of 19, mostly of small molecules on silicon and metals, lower against the gas than experiments do, and was off by 0.38 eV on average (76% of their mean size, or 3.7 decades in a rate at 250 °C), and rev-vdW-DF2 by 0.30 eV (59%). A second check judged r²SCAN+rVV10's mean errors by pass marks that we fixed beforehand. Its measurements are mostly of small molecules, and its desorptions mostly of weakly bound ones, near 200 K. The 55 free-energy barriers to desorption from metals were 22% off, mostly too high, which passes, but is no better than guessing one value for all (rev-vdW-DF2 was 30% off, mostly too low, and misses). Without Au and Ag r²SCAN+rVV10's error is 32%, which would miss. The 31 on bare oxides and graphite were 18% off, which passes (rev-vdW-DF2 was 29% off, and misses). The 20 prefactors of desorption were 1.5 decades off, mostly too high, which only just passes, but is no better than guessing one value for all. The 16 free-energy barriers to a first reaction on metals were 26% off, mostly too low, which misses (rev-vdW-DF2 was 26% off, mostly too low, and misses). The 14 free-energy barriers to a layer's decomposition on metals were 51% off, mostly too high, which misses, and is no better than guessing one value for all (rev-vdW-DF2 was 50% off, and misses). The worst was four times too high, in a perfect layer that left its fragments no free site, and 3 more layers gave no value. The 10 chances that a precursor reacts at a collision were 4.2 decades off, too high in 8, which misses, and is no better than guessing one value for all (rev-vdW-DF2 was 4.0 decades off, too high in 8, and misses). About half of those references are our estimates from the dose that saturates a face, whereas the calculation is for its best site. The 12 chances that H₂ or CH₄ reacts at a collision with a metal were 1.6 decades off, too high in 12, which passes (rev-vdW-DF2 was 1.0 decades off, too high in 10, and passes). The 43 full layers' densities were 27% off, which misses. On metals the outcome was right for 42 of 43 molecules that react on heating, and 18 of 27 that leave whole, which misses. Another 5 of its slowest cases hadn't ended. No rate was checked for a precursor of Mo, Ru or Hf, on a native oxide, or for any precursor on a layer.", "definitions": "Energies are electronic ones, in eV, with no zero-point term. A binding energy, a top and a reaction energy count from the surface and the molecule apart, and are negative where they lie lower. A reaction's top is its highest saddle, or what stands in for one, and its products may lie higher still. Its barrier is that top above the whole molecule's bound state, as it's given. No barrier was searched between that state and the gas or a path's start, so the desorption barrier is taken as the binding's size. A reaction's values are those of the site where its path was followed, and its product may lie lower at another. A table of the fastest reaction's rates takes each method's own fastest at each temperature. But on a layer each reaction's way in from the gas was followed too, and gives the top where it's the harder step. A layer's loss counts from the intact layer, with any co-reactant apart. It's that of one of the better-held molecules, so a weaker one may go sooner, and the last ones later. A method that has no value for it is given r²SCAN+rVV10's in the fates. Those and the uptakes are a freshly dosed layer's, before any co-reactant. A star marks what is bound to the surface, and ·H a molecule or ligand that has taken up a hydrogen.", "rates": {"about": "Rates are by transition-state theory, from each named method's energies on r²SCAN+rVV10's structures, with a value for each temperature. The spread is the range of the methods' logarithms. rev-vdW-DF2 and optB88-vdW are close kin, so their agreement shows little. Gases are ideal, with their translation, rigid rotation, symmetry number and spin. Calculated vibrations are r²SCAN+rVV10's harmonic ones, of the whole molecule and of the surface's light atoms that it engages. A small imaginary one counts as real, and any under 50 cm⁻¹ is raised to that. Estimated vibrations come from a rule of ours, which turns a gas's rigid motions into soft vibrations and is fitted to calculated ones, so their prefactors are only typical ones. On 919 calculated states, most of them outside that fit, it misses the free energy's thermal part by 12% on average (about 13-fold in a rate at 280 °C), and by far more with bulky ligands, so it's shifted to match a like calculated state where there is one. For a bulky precursor that is bonded or reacting on an insulator's layer, that shift instead comes from fits of ours to how tightly its structure is held, made on about 4,000 calculated states. With each face left out in turn, they miss those states' thermal part by 5% on average (about threefold in a rate at 250 °C). They're less sure in the most crowded states, and at a top that is no saddle. On a conductor's layer the same fits are used, and are less sure, since they were made on insulators. They're corrected there by half of their mean miss on the clean face, for that precursor or else for others. Every site is taken to cover 0.2 nm², to match the calculated one, to ignore its neighbours and to trap each molecule that strikes it while it's empty. Desorption follows from that by detailed balance. “At once” marks a constant over kT/h, about 10¹³ s⁻¹, where this theory fails and no spread is given. A reaction's rate is how fast an unreacted site is converted for good, if that were its only reaction. A product can fall back until its by-product leaves, or until a further step uses it up, which is assumed to take a second. Only the time that a site spends unreacted is counted, so a rate can exceed that step's. A reaction with no barrier, whose product lies below the bound molecule, is taken straight from the gas, with no wait as that molecule, so its rate is an upper limit. A layer's group that leaves as a molecule counts as lost only once it's in the gas. An H atom that splits off an arriving molecule on a metal is assumed not to return. The rate includes the wait for a molecule, so it can't exceed the collisions, and methods that all reach that limit may still differ on the barrier. Tunnelling, other conformers and a weakly bound molecule's free gliding are left out, so the spread isn't the whole error. These are single steps on an ideal face, and not rates of growth.", "celsius": [150, 250, 350], "pressures_Pa": {"precursor": 10, "inhibitor": 100, "co-reactant": 100}}, "surfaces": {"Ru(0001)": {"is": "bare Ru(0001)", "work_function_eV": {"r²SCAN+rVV10": 5.15}}, "ZrO₂": {"is": "hydroxylated monoclinic ZrO₂(-111), with 4.5 bridging OH per nm²", "note": "Every OH bridges two Zr, whereas half of those on the like face of HfO₂ are terminal, so the two differ in their sites as well as their cation.", "slab's_band_edges_from_the_vacuum_eV": {"r²SCAN+rVV10": {"highest_filled": -6.52, "lowest_empty": -2.09}, "HSE06-D3(BJ)": {"highest_filled": -7.22, "lowest_empty": -1.67}}}}, "precursor_on_the_clean_surfaces": {"Ru(0001)": {"doubts": ["Some of these results are doubtful; see the notes after them."], "whole_molecule": {"shortest_distances_Å": {"its Ru to the face's Ru": 2.56, "its C to the face's Ru": 2.14}, "its_most_stretched_bond": "Ru–C, by 114%", "bader_charge_of_the_bound_molecule_e": -0.38, "binding_energy_eV": {"r²SCAN+rVV10": -3.15, "rev-vdW-DF2": -2.7, "optB88-vdW": -2.62, "spread": "0.53 eV (17%)"}, "vibrations": "calculated", "desorption": {"log10_prefactor_per_second_at_250_C": 18.1, "log10_rate_constant_per_second": {"r²SCAN+rVV10": [-20.3, -13.0, -8.0], "rev-vdW-DF2": [-15.0, -8.6, -4.3], "optB88-vdW": [-14.0, -7.9, -3.7], "spread": [6.3, 5.1, 4.3]}}}, "fastest_reaction_by_r²SCAN+rVV10_at_250_C": {"equation": "Ru(EtCp)₂ → C₁₄H₁₇Ru* + H*, by C–H scission", "doubts": ["Its top is the highest structure on the lowest way through all that DFT's search calculated, and may be no true saddle.", "Some of these results are doubtful; see the notes after them."], "sort": "scission of one of its C–H bonds", "lengths_at_its_top_Å": {"C–H, parting": 1.44}, "bader_charge_of_the_gas's_atoms_at_its_end_e": -0.59, "vibrations": "calculated", "log10_prefactor_per_second_at_250_C": 13.0, "notes_on_the_results": {"doubts": ["An approximate top stands in for its transition state, so its rate is rough.", "On its path the molecule comes near its periodic image, so the values include that contact."]}}, "other_reactions": [{"equation": "Ru(EtCp)₂ → Ru(EtCp)* + EtCp*", "no_result": "DFT followed it, but its top, its product or its rate was unsound, so its values are left out. As calculated it wasn't clearly faster than those that are given, though it might be."}], "notes_on_the_results": {"doubts": ["The bound molecule comes within 2.3 Å of its periodic image, so its energy includes that contact.", "The bound molecule has a bond far longer than in the gas (Ru–C, by 114%), so it's only loosely called whole. Its binding, and the barriers that count from it, are those of a molecule that has already opened or partly come apart."]}}}, "inhibitor_on_the_clean_surfaces": {"Ru(0001)": {"whole_molecule": {"shortest_distances_Å": {"its S to the face's Ru": 2.3}, "bader_charge_of_the_bound_molecule_e": -0.01, "binding_energy_eV": {"r²SCAN+rVV10": -2.08, "rev-vdW-DF2": -1.77, "optB88-vdW": -1.71, "spread": "0.37 eV (18%)"}, "vibrations": "calculated", "desorption": {"log10_prefactor_per_second_at_250_C": 18.3, "log10_rate_constant_per_second": {"r²SCAN+rVV10": [-5.8, -1.2, 1.9], "rev-vdW-DF2": [-2.1, 1.8, 4.5], "optB88-vdW": [-1.4, 2.4, 4.9], "spread": [3.6, 3.0]}}}, "fastest_reaction_by_r²SCAN+rVV10_at_250_C": {"equation": "BuSH → SBu* + H*, by S–H scission", "sort": "scission of its S–H bond", "lengths_at_its_top_Å": {"S–H, parting": 1.4}, "bader_charge_of_the_gas's_atoms_at_its_end_e": -0.54, "reaction_energy_eV": {"r²SCAN+rVV10": -3.55, "rev-vdW-DF2": -3.14, "optB88-vdW": -3.02, "spread": "0.53 eV (15%)"}, "vibrations": "calculated", "log10_prefactor_per_second_at_250_C": 12.3}, "other_reactions": [{"equation": "BuSH → C₄H₉S* + H*, by C–H scission", "doubts": ["Some of these results are doubtful; see the notes after them."], "r²SCAN+rVV10": {"reaction_energy_eV": -2.51}, "notes_on_the_results": {"doubts": ["Its reaction energy is that of a lower form of the product, to which no way was calculated."]}}]}, "ZrO₂": {"cell": "1.33 nm², 126 atoms before the gas, 1×1 k-points and 540 eV", "doubts": ["Some of these results are doubtful; see the notes after them."], "whole_molecule": {"shortest_distances_Å": {"its S to the face's Zr": 2.84, "its H to the face's O": 1.76}, "its_most_stretched_bond": "S–H, by 3%", "bader_charge_of_the_bound_molecule_e": 0.04, "binding_energy_eV": {"r²SCAN+rVV10": -1.14, "rev-vdW-DF2": -1.01, "optB88-vdW": -1.18, "HSE06-D3(BJ)": -1.36, "ωB97M-V": -1.11, "spread": "0.35 eV (31%)"}, "vibrations": "calculated", "desorption": {"log10_prefactor_per_second_at_250_C": 17.8, "log10_rate_constant_per_second": {"r²SCAN+rVV10": [5.2, 7.6, 9.2], "rev-vdW-DF2": [6.8, 8.9, 10.3], "optB88-vdW": [4.8, 7.3, 9.0], "HSE06-D3(BJ)": [2.6, 5.5, 7.5], "ωB97M-V": [5.6, 8.0, 9.6], "spread": [4.2, 3.4, 2.8]}}}, "fastest_reaction_by_r²SCAN+rVV10_at_250_C": {"equation": "OH* + BuSH → SBu* + H₂O", "sort": "condensation of its S–H with the face's O–H group", "reaction_energy_with_the_by_product_in_the_gas_eV": {"r²SCAN+rVV10": -0.15, "rev-vdW-DF2": -0.1, "optB88-vdW": -0.18, "HSE06-D3(BJ)": -0.51, "ωB97M-V": -0.18, "spread": "0.41 eV (273%)"}, "the_same_with_the_product_settled_to_a_lower_form_which_the_rates_do_not_use_eV": {"r²SCAN+rVV10": -0.37, "rev-vdW-DF2": -0.31, "optB88-vdW": -0.4, "HSE06-D3(BJ)": -0.7, "ωB97M-V": -0.41, "spread": "0.39 eV (105%)"}, "desorption_barrier_of_the_by_product_eV": {"r²SCAN+rVV10": 1.13, "rev-vdW-DF2": 1.0, "optB88-vdW": 1.06, "HSE06-D3(BJ)": 1.04, "ωB97M-V": 1.07, "spread": "0.13 eV (12%)"}, "vibrations": "calculated", "notes_on_the_results": {"doubts": ["No barrier was found on the path to its product."]}}, "other_reactions": [{"equation": "BuSH → SBu* + H*, by S–H scission", "doubts": ["Some of these results are doubtful; see the notes after them."], "r²SCAN+rVV10": {"reaction_energy_eV": -1.33}, "notes_on_the_results": {"doubts": ["At 250 °C its product mostly falls back.", "Its reaction energy is that of a lower form of the product, to which no way was calculated."]}}], "notes_on_the_results": {"doubts": ["The face has rearranged under the bound molecule, in that 1 of its Zr–O bonds parted. The binding includes that, and no barrier to it was searched for."]}}}, "inhibitor_layers": {"Ru(0001)": {"form": "a layer of C₄H₉S from BuSH, held by S–Ru bonds (BuSH → C₄H₉S* + ½ H₂)", "molecules_in_the_cell": 9, "molecules_per_nm2": 5.7, "height_Å": 7.7, "bonds_to_the_face": {"S–Ru": {"for_each_molecule": 2.8, "mean_Å": 2.37}}, "share_of_the_face_hidden_from_above": 0.99, "widest_opening_from_above_Å": 0.2, "widest_opening_with_one_missing_Å": 2.3, "energy_of_adding_the_first_eV": {"r²SCAN+rVV10": -2.93, "rev-vdW-DF2": -2.64, "optB88-vdW": -2.6, "spread": "0.33 eV (11%)"}, "loss_by_heat": {"equation": "C₄H₉S* → C₄H₉* + S*", "doubts": ["Some of these results are doubtful; see the notes after them."], "reaction_energy_eV": {"r²SCAN+rVV10": 0.16, "rev-vdW-DF2": 0.11, "optB88-vdW": 0.09, "spread": "0.07 eV (44%)"}, "vibrations": "calculated and estimated", "log10_rate_of_crossing_its_top_per_molecule_per_second": {"r²SCAN+rVV10": [4.7, 6.3, 7.4], "rev-vdW-DF2": [5.4, 6.8, 7.8], "optB88-vdW": [5.0, 6.5, 7.6], "spread": [0.7, 0.5, 0.4]}, "notes_on_the_results": {"doubts": ["By r²SCAN+rVV10 at 250 °C its product mostly falls back, so its rate of crossing is an upper limit on its decomposing by this path.", "In C₄H₉S* → C₄H₉* + S* nothing was followed to the gas. Its products were reached by no joined path, and may still lie far above their lowest places. So the molecule may decompose nearly as fast as it crosses that top.", "Its reaction energy is that of a lower form of the product, to which no way was calculated.", "The layer is crowded, in that its weakest molecule gains 1.0 eV less than a lone one in r²SCAN+rVV10. Any one molecule's loss can relieve that, so a fast loss may only thin the layer.", "Some states of C₄H₉S* → C₄H₈ + SH* were found at another of the layer's molecules than its first path, so the atoms that are listed for those may be a bystander's."]}}, "loss_by_H₂": {"equation": "C₄H₉S* + H₂ → BuSH + H*", "doubts": ["Some of these results are doubtful; see the notes after them."], "note": "In r²SCAN+rVV10 its top is crossed far faster than this, and the rate is set by the escape of what leaves.", "reaction_energy_with_the_by_product_adsorbed_eV": {"r²SCAN+rVV10": 0.46, "rev-vdW-DF2": 0.58, "optB88-vdW": 0.65, "spread": "0.19 eV (41%)"}, "reaction_energy_with_the_by_product_in_the_gas_eV": {"r²SCAN+rVV10": 1.57, "rev-vdW-DF2": 1.49, "optB88-vdW": 1.74, "spread": "0.25 eV (16%)"}, "vibrations": "calculated", "log10_rate_per_molecule_per_second": {"r²SCAN+rVV10": [-9.5, -5.2, -2.9], "rev-vdW-DF2": [-7.8, -4.5, -2.4], "optB88-vdW": [-10.8, -6.9, -4.3], "spread": [3.0, 2.4, 1.9]}, "notes_on_the_results": {"doubts": ["Another proposed path, which might be lower, came to nothing in DFT.", "A stretch of its way has no located saddle, and a higher one may lie there.", "Its saddle is very loose, or another motion's.", "This is of H₂'s binding. No bound state of the whole molecule was found.", "The layer is crowded, in that its weakest molecule gains 1.0 eV less than a lone one in r²SCAN+rVV10. Any one molecule's loss can relieve that, so a fast loss may only thin the layer."]}}}, "ZrO₂": {"form": "a layer of C₄H₉S from BuSH, held by S–Zr bonds, in place of some of the face's OH (BuSH + OH* → C₄H₉S* + H₂O)", "height_Å": 4.5, "bonds_to_the_face": {"S–Zr": {"for_each_molecule": 1.8, "mean_Å": 2.69}}, "share_of_the_face_hidden_from_above": 0.85, "widest_opening_from_above_Å": 2.2, "widest_opening_with_one_missing_Å": 3.6, "face's_protons_left_in_the_cell": {"O–H": 2}, "energy_of_adding_the_first_eV": {"r²SCAN+rVV10": -0.37, "rev-vdW-DF2": -0.32, "optB88-vdW": -0.41, "HSE06-D3(BJ)": -0.7, "ωB97M-V": -0.4, "spread": "0.38 eV (103%)"}, "loss_by_heat": {"equation": "C₄H₉S* + H* → BuSH", "doubts": ["Some of these results are doubtful; see the notes after them."], "note": "In r²SCAN+rVV10 its top is crossed far faster than this, and the rate is set by the escape of what leaves.", "reaction_energy_with_the_by_product_adsorbed_eV": {"r²SCAN+rVV10": 0.92, "rev-vdW-DF2": 0.84, "optB88-vdW": 0.81, "HSE06-D3(BJ)": 1.05, "ωB97M-V": 1.01, "spread": "0.24 eV (26%)"}, "reaction_energy_with_the_by_product_in_the_gas_eV": {"r²SCAN+rVV10": 2.0, "rev-vdW-DF2": 1.76, "optB88-vdW": 1.96, "HSE06-D3(BJ)": 2.24, "ωB97M-V": 2.14, "spread": "0.48 eV (24%)"}, "vibrations": "calculated", "log10_rate_per_molecule_per_second": {"r²SCAN+rVV10": [-3.4, 0.8, 3.7], "rev-vdW-DF2": [-0.5, 3.1, 5.6], "optB88-vdW": [-2.9, 1.2], "HSE06-D3(BJ)": [-6.2, -1.4, 1.8], "ωB97M-V": [-5.0, -0.5, 2.5]}, "notes_on_the_results": {"doubts": ["The step C₄H₉S* + H* → BuSH uses up a cell's 2 remaining acidic H, so by itself it can take at most 2 of its 4 molecules, and only thins the layer.", "The layer is crowded, in that its weakest molecule gains 0.4 eV less than a lone one in r²SCAN+rVV10. Any one molecule's loss can relieve that, so a fast loss may only thin the layer."]}}, "loss_by_H₂": {"equation": "C₄H₉S* + H₂ → BuSH + H*", "doubts": ["Some of these results are doubtful; see the notes after them."], "note": "In r²SCAN+rVV10 its top is crossed far faster than this, and the rate is set by the escape of what leaves.", "reaction_energy_with_the_by_product_adsorbed_eV": {"r²SCAN+rVV10": 0.74, "rev-vdW-DF2": 0.76, "optB88-vdW": 0.73, "HSE06-D3(BJ)": 0.74, "ωB97M-V": 0.63, "spread": "0.13 eV (18%)"}, "reaction_energy_with_the_by_product_in_the_gas_eV": {"r²SCAN+rVV10": 1.93, "rev-vdW-DF2": 1.86, "optB88-vdW": 2.05, "HSE06-D3(BJ)": 2.06, "ωB97M-V": 1.92, "spread": "0.20 eV (10%)"}, "vibrations": "calculated", "log10_rate_per_molecule_per_second": {"r²SCAN+rVV10": [-13.3, -9.0, -6.2], "rev-vdW-DF2": [-12.5, -8.4, -5.6], "optB88-vdW": [-14.8, -10.2, -7.2], "HSE06-D3(BJ)": [-14.9, -10.3, -7.2], "ωB97M-V": [-13.2, -8.9, -6.1], "spread": [2.4, 1.9, 1.6]}, "notes_on_the_results": {"doubts": ["A stretch of its way has no located saddle, and a higher one may lie there.", "Bonds changed as its surface was relaxed, so that may differ from its description.", "The layer is crowded, in that its weakest molecule gains 0.4 eV less than a lone one in r²SCAN+rVV10. Any one molecule's loss can relieve that, so a fast loss may only thin the layer."]}}}}, "precursor_on_a_full_layer": {"Ru(0001)": {"note": "These take the layer as given, though r²SCAN+rVV10 doesn't show it to stay at 150 or 250 or 350 °C.", "not_searched": ["The clean face's reaction Ru(EtCp)₂ → Ru(EtCp)* + EtCp* wasn't searched here."], "whole_molecule": {"shortest_distances_Å": {"its H to an inhibitor's H": 2.16}, "height_of_its_Ru_above_the_undisturbed_layer's_highest_heavy_atom_Å": 3.6, "bader_charge_of_the_bound_molecule_e": 0.01, "binding_energy_eV": {"r²SCAN+rVV10": -0.57, "rev-vdW-DF2": -0.49, "optB88-vdW": -0.75, "spread": "0.26 eV (46%)"}, "vibrations": "estimated", "desorption": {"log10_rate_constant_per_second": {"r²SCAN+rVV10": [12.7, "at once", "at once"], "rev-vdW-DF2": ["at once", "at once", "at once"], "optB88-vdW": [10.7, 12.1, 13.1]}}}}, "ZrO₂": {"note": "These take the layer as given, though r²SCAN+rVV10 doesn't show it to stay at 250 or 350 °C.", "cell": "1.33 nm², with 174 atoms in the slab and its layer, 1×1 k-points and a cutoff of 540 eV", "not_searched": ["The clean face's reaction Ru(EtCp)₂ → Ru(EtCp)* + EtCp* wasn't searched here."], "whole_molecule": {"shortest_distances_Å": {"its Ru to an inhibitor's H": 3.02}, "height_of_its_Ru_above_the_undisturbed_layer's_highest_heavy_atom_Å": 0.2, "bader_charge_of_the_bound_molecule_e": 0.02, "binding_energy_eV": {"r²SCAN+rVV10": -0.9, "rev-vdW-DF2": -0.75, "optB88-vdW": -1.11, "HSE06-D3(BJ)": -0.91, "ωB97M-V": -1.07, "spread": "0.36 eV (40%)"}, "vibrations": "estimated", "desorption": {"log10_prefactor_per_second_at_250_C": 18.2, "log10_rate_constant_per_second": {"r²SCAN+rVV10": [8.9, 10.7, 11.9], "rev-vdW-DF2": [10.6, 12.1, 13.1], "optB88-vdW": [6.4, 8.7, 10.2], "HSE06-D3(BJ)": [8.7, 10.5, 11.8], "ωB97M-V": [6.8, 9.0, 10.5], "spread": [4.2, 3.4, 2.9]}}}, "fastest_reaction_by_r²SCAN+rVV10_at_250_C": {"equation": "[C₄H₉S]* + Ru(EtCp)₂ → EtCp* + [C₄H₉S]Ru(EtCp), where the inhibitor's group is in square brackets", "doubts": ["Some of these results are doubtful; see the notes after them."], "sort": "an attack at the S that anchors the inhibitor, with a ligand going to the face's Zr", "reaction_energy_with_the_by_product_in_the_gas_eV": {"r²SCAN+rVV10": 2.28, "rev-vdW-DF2": 2.29, "optB88-vdW": 2.21, "HSE06-D3(BJ)": 2.43, "ωB97M-V": 2.53, "spread": "0.32 eV (14%)"}, "vibrations": "estimated", "notes_on_the_results": {"doubts": ["Its energy rises all the way to its products, with no transition state.", "The surface without what leaves was built afresh from the undisturbed layer, which gave a lower form than the search's own. No path to that form was searched.", "In the learned potential its products didn't keep the equation's bonds while they lay together on the surface, so only their energy apart is given."]}}}}, "precursor_on_a_layer_with_one_molecule_missing": {"ZrO₂": {"note": "These take the layer as given, though r²SCAN+rVV10 doesn't show it to stay at 250 or 350 °C.", "cell": "1.33 nm², with 162 atoms in the slab and its layer, 1×1 k-points and a cutoff of 540 eV", "doubts": ["Some of these results are doubtful; see the notes after them."], "not_searched": ["The clean face's reaction Ru(EtCp)₂ → Ru(EtCp)* + EtCp* wasn't searched here."], "whole_molecule": {"shortest_distances_Å": {"its H to the face's Zr": 2.98}, "height_of_its_Ru_above_the_undisturbed_layer's_highest_heavy_atom_Å": -0.9, "bader_charge_of_the_bound_molecule_e": -0.02, "binding_energy_eV": {"r²SCAN+rVV10": -1.07, "rev-vdW-DF2": -0.96, "optB88-vdW": -1.34, "HSE06-D3(BJ)": -1.31, "ωB97M-V": -1.25, "spread": "0.38 eV (36%)"}, "vibrations": "estimated", "desorption": {"log10_prefactor_per_second_at_250_C": 18.2, "log10_rate_constant_per_second": {"r²SCAN+rVV10": [6.8, 9.0, 10.5], "rev-vdW-DF2": [8.1, 10.0, 11.3], "optB88-vdW": [3.6, 6.4, 8.3], "HSE06-D3(BJ)": [3.9, 6.7, 8.5], "ωB97M-V": [4.7, 7.3, 9.1], "spread": [4.5, 3.6, 3.0]}}}, "fastest_reaction_by_r²SCAN+rVV10_at_250_C": {"equation": "[C₄H₉S]* + Ru(EtCp)₂ → EtCp* + [C₄H₉S]Ru(EtCp), where the inhibitor's group is in square brackets", "doubts": ["Some of these results are doubtful; see the notes after them."], "sort": "an attack at the S that anchors the inhibitor, with a ligand going to the face's Zr", "reaction_energy_with_the_by_product_in_the_gas_eV": {"r²SCAN+rVV10": 2.18, "rev-vdW-DF2": 2.18, "optB88-vdW": 2.08, "HSE06-D3(BJ)": 2.34, "ωB97M-V": 2.45, "spread": "0.37 eV (17%)"}, "vibrations": "estimated", "notes_on_the_results": {"doubts": ["Its energy rises all the way to its products, with no transition state.", "The surface without what leaves was built afresh from the undisturbed layer, which gave a lower form than the search's own. No path to that form was searched."]}}, "notes_on_the_results": {"doubts": ["Other bonds changed too, or an inhibitor was pushed up, and the energies include that."]}}}, "comparison": {"about": "These are calculated steps on ideal slabs, and no forecast of whether or where a film grows, even where the methods agree. A rule that we built on such steps called 22 of 50 published cases of selective deposition rightly (44%), where always saying “no selectivity” gets 25. What follows comes from the same states as the rates above. The precursor's uptake is how often an empty site gains it for at least a second. Where the bound molecule stays that long, every collision is assumed to count, less any that a calculated saddle before that state turns back. Otherwise it's the collisions times the chance of its likeliest reaction that leaves its central atom there. It has a range where a product can fall back or carry that atom off, or where the whole molecule, if it ignored its neighbours, would fill most sites but leaves within a second, as the further step that uses that state up takes a second or no time. Where r²SCAN+rVV10 has a by-product leave within that second, its calculated exit is the further step, and gives no range. By our own criterion the inhibitor stays where a lone molecule takes the layer's form within 100 s at 100 Pa, and then can't return to the gas within a second. A form that loses an H to a metal, or an acidic one to a bare metallic nitride's N or a metal's adsorbed O (whose hop to the metal is assumed), stays instead unless it's over 0.2 eV uphill in free energy, with that H adsorbed or gone as H₂ at 0.1 Pa, and always where we lack the H's energy. The layer is then taken to be complete, unless heat removes one of its molecules, or takes one over the top of a scission on a metal (other than a β hydrogen's), within a second, which may only thin it, and the precursor then has no rate. Nor has it where a form that wouldn't last crosses such a top, or loses one of two fragments other than H, sooner than it returns to the gas. Otherwise, where no form stays the surface is taken to be clean, though a few molecules may still break there, and where only another form does, whose layer wasn't calculated, the precursor has no rate. A layer is full by our own cut-off on what a further molecule gains, and a missing molecule's site is as it was before the inhibitor came. Further bonds, cross-links and reactions of a molecule's leftover ligands are left out, and only a few sorts of loss were searched. A form that has given off a by-product is assumed not to return, though on a hydroxylated oxide it might, by taking a neighbouring OH's proton.", "the_inhibitor's_fate": {"Ru(0001)": {"r²SCAN+rVV10": ["thins or decomposes", "thins or decomposes", "thins or decomposes"], "rev-vdW-DF2": ["thins or decomposes", "thins or decomposes", "thins or decomposes"], "optB88-vdW": ["thins or decomposes", "thins or decomposes", "thins or decomposes"]}, "ZrO₂": {"r²SCAN+rVV10": ["stays", "is thinned by heat", "is thinned by heat"], "rev-vdW-DF2": ["stays", "is thinned by heat", "is thinned by heat"], "optB88-vdW": ["stays", "is thinned by heat", "is thinned by heat"], "HSE06-D3(BJ)": ["stays", "stays", "is thinned by heat"], "ωB97M-V": ["stays", "stays", "is thinned by heat"]}}, "log10_of_the_precursor's_uptake_on_Ru(0001)_over_that_on_ZrO₂": {"without the inhibitor": {"r²SCAN+rVV10": [15.7, 13.8, 12.5], "rev-vdW-DF2": [16.9, 14.8, 13.3], "optB88-vdW": [12.7, 11.4, 10.4], "spread": [4.2, 3.4, 2.9]}}, "at_250_C": {"the inhibitor": "By r²SCAN+rVV10, on Ru(0001) the inhibitor thins or decomposes, and on ZrO₂ it is thinned by heat. On Ru(0001) heat breaks up a better-held molecule of the layer in very roughly 10^-6 s (C₄H₉S* → C₄H₉* + S*, +0.2 eV), though its fragments may rejoin. What that leaves can differ from the calculated gap. On ZrO₂ heat removes a better-held molecule of the layer in about 10^-1 s (C₄H₉S* + H* → BuSH, +2.0 eV), but that uses up the acidic H, and so only thins it. What that leaves can differ from the calculated gap. By HSE06-D3(BJ) and ωB97M-V, on ZrO₂ it stays.", "without the inhibitor": "By r²SCAN+rVV10, on Ru(0001) the precursor binds by 3.2 eV and stays, and is assumed to be taken up at every collision, which is an upper limit, as any barrier on its way in is left out. On Ru(0001) its bound state already has a bond far longer than in the gas, and so is partly reacted. On ZrO₂ the precursor is taken up by reacting (O–H* + Ru(EtCp)₂ → O–Ru(EtCp)* + EtCpH), at about 10^-10 s⁻¹. On ZrO₂ part of that reaction's way has no calculated top, so the rate may be too high. Its calculated uptake is at least tenfold faster on Ru(0001) by all 3 methods."}}, "run_times": {"about": "Measured hours of all the calculations that this pair draws on, most of which other records share. A card is a GPU.", "programs": ["dft", "dft", "PET-MAD-S 1.6.0", "dft-python", "simple-dftd3 1.7"], "r²SCAN+rVV10": {"core_hours": 2757.95, "card_hours": 0.26}, "rev-vdW-DF2": {"core_hours": 243.45}, "optB88-vdW": {"core_hours": 291.23}, "HSE06-D3(BJ)": {"core_hours": 14.92, "card_hours": 0.34}, "ωB97M-V": {"core_hours": 49.24, "card_hours": 0.88}, "searches, and other runs": {"core_hours": 1187.22, "card_hours": 0.35}}}